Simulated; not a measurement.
{"formula": "Ca[B(OH)4]2", "space_group": "P-1", "property": "Bader charges", "method": {"name": "r²SCAN+rVV10, with Bader's analysis of the density", "program": "our DFT code", "known_error": "In our tests on over 100 crystals, our DFT code's and VASP's mean charges of an element differed by 0.01 e in the median, and by about 0.3 e at most, in perchlorates, where our DFT code's match a calculation with all the electrons."}, "notes": ["A Bader charge is not an oxidation state: in a salt it's usually smaller, and in an alloy it also counts how the atoms share the space.", "Our own script averages the atoms' charges, and gives any maximum of the density on a bond between two like atoms of a non-metal or metalloid to those atoms.", "The remaining notes are on the crystal's structure and ground state.", "The gap in r²SCAN+rVV10 is typically 20 to 30% too narrow, by our tests."], "values": {"mean_charges_e": {"Ca": 1.67, "H": 0.62, "B": 2.43, "O": -1.43}, "mean_basin_volumes_Å3": {"Ca": 11.7, "H": 1.7, "B": 1.2, "O": 14.2}}, "structure": {"cell": {"a": 5.599, "b": 7.79, "c": 7.701, "alpha": 64.79, "beta": 71.62, "gamma": 71.89}, "sites": [["Ca", "2i", 0.1733, 0.2408, 0.3069], ["H", "2i", -0.0681, 0.869, 1.0111], ["H", "2i", 0.1359, 0.7931, 0.2905], ["H", "2i", 0.1235, 0.3789, 0.7049], ["H", "2i", 0.3446, 0.4522, 0.4564], ["H", "2i", 0.195, 0.5909, 0.9647], ["H", "2i", 0.3647, 0.801, 0.578], ["H", "2i", 0.4449, 0.0635, 0.7891], ["H", "2i", 0.4347, 0.821, 0.0519], ["B", "2i", 0.1723, 0.9752, 0.7368], ["B", "2i", 0.3933, 0.4425, 0.7871], ["O", "2i", 0.0071, 0.1477, 0.1138], ["O", "2i", 0.0537, 0.1833, 0.6773], ["O", "2i", 0.1897, 0.4934, 0.6744], ["O", "2i", 0.2297, 0.9193, 0.5655], ["O", "2i", 0.2835, 0.4588, 0.9772], ["O", "2i", 0.4036, 0.9412, 0.8084], ["O", "2i", 0.4304, 0.42, 0.3378], ["O", "2i", 0.467, 0.7582, 0.1858]], "relaxed_in": "r²SCAN+rVV10", "starting_structure": "a calculated one from the Materials Project"}, "ground_state": {"method": "r²SCAN+rVV10", "program": "our DFT code", "energy_above_hull_meV_per_atom": 4, "magnetic_order": "none"}, "run_times": {"this_property": ["Our DFT code, r²SCAN+rVV10 single point with Bader charges (38 atoms, 160 k-points): 28 s on 16 vCPUs (AMD EPYC)."]}}